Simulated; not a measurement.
{"film": "amorphous In–Ga oxide (In:Ga = 1:5)", "defect": "one added H", "method": "Plane-wave PAW DFT in VASP 6.6.1, with the potentials In_d, Ga_d_GW, Zn, O and H, at 450 eV, in a periodic amorphous cell of about 72 metal atoms, made self-consistent at the one k-point (¼, ¼, ¼). Each run begins with a rough one in PBEsol, which in a charged cell gives a BRMIX warning, as it starts from neutral atoms. Every run is a single point at a structure that r²SCAN relaxed in our DFT code, in a cell that a learned potential had quenched. A defect's structure is a minimum from a search about one site. It needn't be the lowest there, nor its charge the stable one. The cell has one defect for about 100 O, and a uniform background cancels any charge. Its O are matched to the perfect film's by the least movement, which also names any vacant site, and a distance from the defect is from the nearest of that site and its H. r²SCAN and LAK are meta-GGAs, and HSE06 is a screened hybrid. A shift is a core electron's binding energy, as XPS sees it, less its element's mean in the perfect cell. An initial-state shift has no hole, and is that of the depth of r²SCAN's 1s level, for the metals too. A shift with the hole comes from the cost in total energy of taking an electron from one atom's O 1s, In 3d, Ga 2p or Zn 2p shell and out of the cell, while the valence electrons relax, without spin, and the atoms and the other core electrons are held. That cost less the 1s level's depth is set against its mean over eight O, or two atoms of that metal, drawn at random from the perfect cell, and the difference is added to the initial-state shift. A defect's cell is aligned with the perfect one on the levels of the half of the atoms that lie furthest from the defect. The atoms described are any hydroxyl's O, the nearest metal to any H on metal and, where electrons are trapped, the nearby metal or pair of metals whose spheres gain most s electrons in r²SCAN. Beside an H, those must also match the metals that hold the electrons in our DFT code. If that leaves no O or no metal, the most changed one is added, which is that within 4 Å whose 1s level the defect moves most, up or down. In, Ga and Zn count as bonded to O within 2.65, 2.35 and 2.5 Å, and to H within 2.45, 2.2 and 2.25, and H to O within 1.3.", "film's_making": "The film is modelled by 8 cubic, periodic and stoichiometric cells of 180 atoms, with no surface and no hydrogen of their own. A learned potential cooled each from a melt, at 10 K/ps from 1,900 to 700 K, at no pressure. r²SCAN relaxed the cells to zero pressure, though a cube keeps a shear stress of about 1 GPa, and aged them: it put a vacancy (neutral, and +2) or a proton at each O, or a hydride beside each metal atom, relaxed, undid that and relaxed again, and kept any form that was over 0.04 eV lower with no O–O or metal–metal bond. A wider search can still find lower ones. A sputtered or ALD film isn't made so, and its structure may differ.", "known_errors": "An initial-state shift can have the wrong sign beside a defect: in our first 450 or so defects, r²SCAN's hole added 0.4 to 1.0 eV at a hydroxyl, and took 0.3 to 1.0 eV from a metal with trapped electrons, 0.2 ± 0.1 from a hydride's metal and 0.1 ± 0.2 from an O beside a vacancy. Beside a charged defect that was alone, with no free carriers, the shifts would be roughly 0.2 eV higher for each positive charge and lower for each negative one, which can be 100% of them, and that isn't added. The few drawn atoms leave the zero of the shifts with a hole unsure by about 0.04 eV, or 8% of a shift of 0.5 eV. In five defects' cells, a cutoff of 600 eV or four k-points moved r²SCAN's shifts by at most 0.01 eV, or 2% of their mean size. Between gases, such shifts were within about 5% of those of PySCF with all electrons, though each metal had only two or three gases. No larger cell was tried, and no second code has repeated a film.", "lab_check": "Against hydroxyls' measured O 1s shifts in eight crystalline hydroxides and oxyhydroxides, r²SCAN's were 14% (0.16 eV) off on average, mostly too small, which passes our bar of 25%. LAK's and HSE06's were 12% off. In amorphous InGaZnO₄, ZnGa₂O₄ and ZnAl₂O₄, seven separations of O 1s from a metal's line, less the same in that metal's own oxide, were 92% (0.23 eV) off in r²SCAN, which misses that bar, though the sources themselves scatter by 0.1 to 0.3 eV. The shifts of metal–metal bonds in GaSe and InSe had the right sign and were 33% too small, but are too few for a test. No shift at a vacancy or a hydride was checked.", "series": "XPS shifts: added H atoms in amorphous In–Ga oxide (In:Ga = 1:5)", "cell": {"name": "cell 6, site 110", "atoms_with_no_defect": "In12 Ga60 O108", "side_Å": 13.13, "film's_density_g/cm³": 5.5}, "charge": "+1", "hydrogen_is": "a hydroxyl", "atoms_within_4_Å_of_the_defect_or_described_below,_by_their_numbers_in_this_cell,_xyz_in_Å": "H 180: 0.00 0.00 0.00; O 110: 0.65 0.03 0.76; O 98: -0.85 0.22 -1.53; O 84: -1.34 -1.95 0.01; Ga 43: 0.09 1.31 2.08; In 0: 2.22 -1.06 -0.79; Ga 18: 0.56 -1.53 2.06; Ga 39: -2.45 -0.77 -0.95; O 151: 1.73 0.42 -2.12; In 5: -1.07 2.33 -1.09; O 142: -1.22 2.25 1.14; O 82: 1.39 -2.46 0.54; Ga 23: 0.14 -0.19 -3.05; O 119: 0.71 -2.10 -2.15; O 88: -3.08 0.85 -0.22; O 95: -0.24 -0.09 3.26; Ga 27: -0.34 -3.18 -0.94; O 169: -2.72 -0.54 2.23; O 161: 1.26 3.34 0.01; Ga 38: -2.92 1.23 1.66; O 125: 1.50 2.26 2.73; O 121: 2.11 -1.12 3.02; O 148: -0.61 -2.85 2.61; In 3: -2.56 -2.55 1.63", "atoms": [{"line": "O 1s of atom 110", "is": "a hydroxyl's O", "neighbours_(and_how_many_O_each_metal_has)": "Ga at 1.93 Å (4 O), Ga at 2.03 Å (5 O), In at 2.46 Å (6 O); H at 0.997 Å", "from_the_defect_Å": 1.0, "in_the_perfect_film": "Ga at 1.82 Å (4 O), Ga at 1.89 Å (5 O), In at 2.14 Å (6 O)", "moved_from_there_Å": 0.15, "initial-state_shift_in_r²SCAN_eV": 1.43, "of_which_the_change_from_the_perfect_film_eV": 1.64, "shift_with_the_hole_eV": {"r²SCAN": 1.87, "LAK": 2.01, "HSE06": 1.9}}, {"line": "Ga 2p of atom 43", "is": "the most changed metal within 4 Å", "neighbours": "O at 1.82, 1.86, 1.87 and 1.93 Å; nearest metal Ga at 2.88 Å", "from_the_defect_Å": 2.46, "in_the_perfect_film": "O at 1.82, 1.84, 1.88 and 1.89 Å; nearest metal Ga at 2.77 Å", "moved_from_there_Å": 0.06, "initial-state_shift_in_r²SCAN_eV": 0.91, "of_which_the_change_from_the_perfect_film_eV": 0.57, "shift_with_the_hole_eV": {"r²SCAN": 0.86, "LAK": 0.92, "HSE06": 0.89}}], "other_atoms_within_4_Å": {"columns": "the atom (and its neighbours), its distance from the defect in Å, its initial-state shift in r²SCAN, and the change in that from the perfect film, in eV", "rows": ["O 98 (InGa2) 1.76 0.18 0.37", "O 84 (InGa2) 2.37 0.42 0.17", "In 0 (6 O) 2.59 0.52 0.48", "Ga 18 (5 O) 2.62 0.62 0.46", "Ga 39 (5 O) 2.74 0.27 0.03", "O 151 (InGa2) 2.77 0.34 0.14", "In 5 (6 O) 2.79 0.20 0.02", "O 142 (In2Ga2) 2.80 1.08 0.20", "O 82 (InGa2, was InGa3) 2.88 0.52 0.29", "Ga 23 (5 O) 3.06 0.63 0.15", "O 119 (InGa3) 3.08 0.91 0.32", "O 88 (InGa3) 3.20 0.31 -0.03", "O 95 (Ga3) 3.27 0.32 0.37", "Ga 27 (4 O, was 5 O) 3.33 0.74 0.19", "O 169 (InGa2) 3.55 -0.34 0.00", "O 161 (Ga2) 3.57 0.20 0.01", "Ga 38 (5 O) 3.57 0.11 0.06", "O 125 (Ga3) 3.85 0.91 0.15", "O 121 (Ga3) 3.86 0.42 0.25", "O 148 (InGa2) 3.91 0.29 0.07", "In 3 (6 O, was 5 O) 3.96 -0.23 0.05"]}, "initial-state_shifts_in_r²SCAN_of_the_cell's_107_O_other_than_a_hydroxyl's": {"mean_change_from_the_perfect_film_of_the_13_within_4_Å_eV": 0.18, "greatest_eV": {"here": 1.08, "at_the_same_sites_in_the_perfect_film": 0.89}, "number_over_+0.8_eV": {"here": 6, "at_the_same_sites_in_the_perfect_film": 1}}, "rough_addition_to_the_shifts_beside_the_defect_if_it_were_alone,_with_no_background_or_free_carriers,_as_a_point_charge_in_the_film's_calculated_static_permittivity_eV": 0.22, "mean_seconds_for_one_hole_on_16_vCPUs,_with_the_last_two_starting_from_r²SCAN's_orbitals": {"the start in PBEsol": 258, "r²SCAN": 358, "LAK": 409, "HSE06": 2296}, "run_times": ["r²SCAN ground state, with core levels and field gradients, in VASP, 2 runs (180 to 181 atoms): 535 to 748 s each on 16 vCPUs (Intel Xeon).", "single points with a core hole in r²SCAN, then LAK, then HSE06, in VASP, 2 runs (181 atoms): 2,994 to 3,652 s each on 16 vCPUs (AMD EPYC, Intel Xeon).", "LAK ground state, with core levels and field gradients, in VASP (181 atoms): 1,110 s on 16 vCPUs (AMD EPYC).", "HSE06 ground state, with core levels and field gradients, in VASP (181 atoms): 3,068 s on 16 vCPUs (Intel Xeon)."]}